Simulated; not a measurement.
{"guest": "F", "face": "TaSi₂(10-12)", "about": "F in place of Ta, from the face inwards. That bears on whether it gathers at the face of a growing film of TaSi2, or is buried in it. The face was cut from the crystal with a = 4.80, c = 6.59 Å, with Si outermost.", "method": "Plane-wave PAW DFT in VASP 6.6.1, with its usual datasets at 450 eV. rev-vdW-DF2 made the structures, from the proposals of the learned potential PET-MAD. RPBE, BEEF-vdW and r²SCAN+rVV10 are single points on those, with all lengths scaled to each one's own lattice. The face is an ideal one, in a small cell with no other defect, and energies are electronic unless they say otherwise. The slab is Ta24Si52, 10.2 Å thick with its lowest 24 atoms held, in a cell of 1.02 nm² by 23.9 Å. Its k-mesh is 2×2 shifted for structures and 4×3 shifted for energies, which are extrapolated from a Gaussian smearing of 0.2 eV, and have a dipole correction. The slab's runs have no spin, and each state was tested for a magnet from one start in rev-vdW-DF2. As the clean slab relaxed, an atom moved by 0.37 Å from the ideal cut. Against rev-vdW-DF2's, lengths are +0.6% in RPBE, +0.0% in BEEF-vdW, -0.5% in r²SCAN+rVV10. The guest is counted from HF less ½ H2, in the gas, and the atom that it replaces from solid Ta, which needn't be in equilibrium with this compound.", "search": "One Ta atom was replaced in each of 4 of its planes. At each site, PET-MAD relaxed 32 starts up to 1.5 Å off the site, and DFT the lowest one or two that stayed within 2.4 Å of it and left the other atoms on theirs. Any structure in which whole planes of the film had slid was set aside, even if lower, since these values are for the unfaulted film. The guest may be lower between the atoms, on top of the face, or where a neighbour has filled the site, none of which is sought here, and nor is any barrier.", "known_errors": ["Our check against measurements, mostly quoted ones, had only lone atoms in pure metals, with no halogen and only two on a lattice site. It added the interstitials' zero-point energies. For the deepest H's energy against the enthalpy of solution in the bulk, in 14 cases (H), rev-vdW-DF2 was off by a mean 0.11 eV (24% of their mean size), and by 21% in the changes between them, which met our mark. The first figure is 42% in RPBE, 52% in BEEF-vdW and 23% in r²SCAN+rVV10. For the face's state against the deepest, beside the enthalpy of segregation, in 15 cases (C, S, Si and H), rev-vdW-DF2 was off by a mean 0.29 eV (23% of their mean size), and by 56% in the changes between them, which missed our mark. The first figure is 25% in RPBE, 25% in BEEF-vdW and 30% in r²SCAN+rVV10. Those on a lattice site were off by 0.70 eV (50%) and 0.75 eV (79%), against measurements that we had marked beforehand as weak.", "In random samples, the differences between a case's states and tops moved by a mean 0.01 eV (1% of their mean size) and at most 0.10 eV, in 174 cases, with two more k-points each way in rev-vdW-DF2. Lone atoms' formation energies then moved by a mean 0.01 eV (1% of their mean size) and at most 0.14 eV, in 171 cases. The Bader charges' grid wasn't tested.", "Our DFT code, a second code with its own datasets, differed on the energies between states and tops by a mean 0.02 eV (1% of their mean size) and at most 0.14 eV, in 122 cases, and in r²SCAN+rVV10 by a mean 0.02 eV (1% of their mean size) and at most 0.15 eV, in 122 cases. It didn't repeat the formation energies.", "On lattice sites, a larger slab moved those differences in rev-vdW-DF2 by a mean 0.11 eV (13% of their mean size) and at most 0.53 eV, in 18 cases, and the formation energies by a mean 0.09 eV (5% of their mean size) and at most 0.59 eV, in 20 cases.", "Between the atoms, a larger slab moved those differences in rev-vdW-DF2 by a mean 0.08 eV (4% of their mean size) and at most 0.37 eV, in 9 cases, and the formation energies by a mean 0.05 eV (4% of their mean size) and at most 0.20 eV, in 9 cases.", "With three times the starts, on the same potential, 1 of 119 states and 1 of 15 tops were new or over 0.05 eV lower."], "sites": [{"site_under_the_outermost_atoms_Å": 0.8, "the_guest_lies": "beside or over the vacancy, rather than in it", "formation_energy_eV": {"rev-vdW-DF2": 1.5, "RPBE": 1.77, "BEEF-vdW": 1.54, "r²SCAN+rVV10": 1.58, "range": "0.27 eV, 17% of their mean size", "signs": "agree"}, "energy_over_that_at_4.2_Å_eV": {"rev-vdW-DF2": -2.69, "RPBE": -2.84, "BEEF-vdW": -3.0, "r²SCAN+rVV10": -2.95, "range": "0.31 eV, 11% of their mean size", "signs": "agree"}, "in_rev-vdW-DF2": {"move_off_the_site_Å": 1.66, "height_over_the_clean_face's_outermost_atoms_Å": -0.3, "nearest_neighbours_Å": {"Si": [1.68]}, "bader_charge_e": -0.88, "largest_move_of_a_film_atom_Å": 1.02, "it_and_its_neighbours_Å": "F 0.00 0.00 -0.30; Si -1.25 0.44 -1.33"}}, {"site_under_the_outermost_atoms_Å": 1.2, "the_guest_lies": "beside or over the vacancy, rather than in it", "formation_energy_eV": {"rev-vdW-DF2": 1.97, "RPBE": 2.26, "BEEF-vdW": 2.09, "r²SCAN+rVV10": 2.2, "range": "0.29 eV, 14% of their mean size", "signs": "agree"}, "energy_over_that_at_4.2_Å_eV": {"rev-vdW-DF2": -2.23, "RPBE": -2.35, "BEEF-vdW": -2.45, "r²SCAN+rVV10": -2.32, "range": "0.22 eV, 9% of their mean size", "signs": "agree"}, "in_rev-vdW-DF2": {"move_off_the_site_Å": 2.27, "height_over_the_clean_face's_outermost_atoms_Å": 0.44, "nearest_neighbours_Å": {"Si": [1.82], "Ta": [2.23]}, "bader_charge_e": -0.85, "largest_move_of_a_film_atom_Å": 0.98, "it_and_its_neighbours_Å": "F 0.00 0.00 0.44; Si -1.22 1.35 0.49; Ta 1.25 1.40 -0.77"}}, {"site_under_the_outermost_atoms_Å": 3.3, "the_guest_lies": "beside or over the vacancy, rather than in it", "formation_energy_eV": {"rev-vdW-DF2": 4.05, "RPBE": 4.4, "BEEF-vdW": 4.29, "r²SCAN+rVV10": 4.32, "range": "0.35 eV, 8% of their mean size", "signs": "agree"}, "energy_over_that_at_4.2_Å_eV": {"rev-vdW-DF2": -0.15, "RPBE": -0.2, "BEEF-vdW": -0.25, "r²SCAN+rVV10": -0.2, "range": "0.10 eV, 50% of their mean size", "signs": "agree"}, "in_rev-vdW-DF2": {"move_off_the_site_Å": 1.38, "height_over_the_clean_face's_outermost_atoms_Å": -2.23, "nearest_neighbours_Å": {"Si": [1.82]}, "bader_charge_e": -0.89, "largest_move_of_a_film_atom_Å": 1.39, "it_and_its_neighbours_Å": "F 0.00 0.00 -2.23; Si 1.59 -0.87 -2.32"}}, {"site_under_the_outermost_atoms_Å": 4.2, "the_guest_lies": "beside or over the vacancy, rather than in it", "formation_energy_eV": {"rev-vdW-DF2": 4.19, "RPBE": 4.6, "BEEF-vdW": 4.54, "r²SCAN+rVV10": 4.53, "range": "0.41 eV, 9% of their mean size", "signs": "agree"}, "in_rev-vdW-DF2": {"move_off_the_site_Å": 1.15, "height_over_the_clean_face's_outermost_atoms_Å": -3.61, "nearest_neighbours_Å": {"Si": [1.76]}, "bader_charge_e": -0.93, "largest_move_of_a_film_atom_Å": 0.46, "it_and_its_neighbours_Å": "F 0.00 0.00 -3.61; Si -1.62 -0.60 -3.30"}}], "doubts": ["Some of these results are doubtful; see the notes after them."], "notes_on_the_results": {"doubts": ["The state at 0.8 Å isn't the lowest that was found. A structure with the guest over 2.4 Å from the site lies 0.95 eV lower, in rev-vdW-DF2 on the structures' mesh, and such structures weren't sought for themselves.", "The state at 1.2 Å isn't the lowest that was found. A structure with the guest over 2.4 Å from the site lies 1.17 eV lower, in rev-vdW-DF2 on the structures' mesh, and such structures weren't sought for themselves.", "The state at 3.3 Å has one of the film's atoms 1.4 Å off its site, so its energy includes that rearrangement.", "The state at 3.3 Å isn't the lowest that was found. A structure with the guest over 2.4 Å from the site lies 0.73 eV lower, in rev-vdW-DF2 on the structures' mesh, and such structures weren't sought for themselves."]}, "run_times": ["rev-vdW-DF2 single points on a crystal at several volumes in VASP, 2 runs (1 to 9 atoms): 398 to 716 s each on 16 vCPUs (AMD EPYC).", "RPBE single points on a crystal at several volumes in VASP, 2 runs (1 to 9 atoms): 25 to 119 s each on 16 vCPUs (AMD EPYC).", "BEEF-vdW single points on a crystal at several volumes in VASP, 2 runs (1 to 9 atoms): 386 to 758 s each on 16 vCPUs (AMD EPYC).", "r²SCAN+rVV10 single points on a crystal at several volumes in VASP, 2 runs (1 to 9 atoms): 97 to 454 s each on 16 vCPUs (AMD EPYC).", "a search with the learned potential PET-MAD, 5 runs (76 atoms): 63 to 145 s each on 16 vCPUs (AMD EPYC).", "rev-vdW-DF2 relaxation of a slab in VASP, with the learned potential PET-MAD choosing the steps, 10 runs (76 atoms): 368 to 1,466 s each on 16 vCPUs (AMD EPYC, Intel Xeon).", "rev-vdW-DF2 single point on a slab in VASP, with Bader's charges by critic2, 5 runs (76 atoms): 343 to 654 s each on 16 vCPUs (AMD EPYC, Intel Xeon).", "RPBE, BEEF-vdW and r²SCAN+rVV10 single points on a slab in VASP, 5 runs (76 atoms): 2,174 to 3,016 s each on 16 vCPUs (AMD EPYC, Intel Xeon).", "rev-vdW-DF2 test for spin in VASP, 5 runs (76 atoms): 638 to 848 s each on 16 vCPUs (AMD EPYC, Intel Xeon).", "rev-vdW-DF2 relaxation of a molecule, and its single points in four functionals, in VASP, 2 runs (2 atoms): 132 to 278 s each on 16 vCPUs (AMD EPYC, Intel Xeon)."]}